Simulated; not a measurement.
{"formula": "Hf5ZrIn6", "space_group": "Immm", "property": "Bader charges", "method": {"name": "r²SCAN, with Bader's analysis of the density", "program": "our DFT code", "known_error": "In our tests on over 100 crystals, our DFT code's and VASP's mean charges of an element differed by 0.01 e in the median, and by about 0.3 e at most, in perchlorates, where our DFT code's match a calculation with all the electrons."}, "notes": ["A Bader charge is not an oxidation state: in a salt it's usually smaller, and in an alloy it also counts how the atoms share the space.", "Our own script averages the atoms' charges, and gives any maximum of the density on a bond between two like atoms of a non-metal or metalloid to those atoms.", "Electrons between the atoms, as in an electride, count as an atom's unless the density has a maximum there.", "The values leave out spin–orbit coupling."], "values": {"mean_charges_e": {"Hf": 0.79, "Zr": 0.88, "In": -0.8}, "mean_basin_volumes_Å3": {"Hf": 18.6, "Zr": 17.9, "In": 24.4}}, "structure": {"cell": {"a": 4.393, "b": 8.88, "c": 13.189}, "sites": [["Hf", "2a", 0, 0, 0], ["Hf", "4i", 0, 0, 0.332], ["Hf", "4j", 0.5, 0, 0.1666], ["Zr", "2d", 0.5, 0, 0.5], ["In", "4h", 0, 0.2504, 0.5], ["In", "8l", 0, 0.2498, 0.1669]], "relaxed_in": "r²SCAN", "starting_structure": "a calculated one from the Alexandria database"}, "ground_state": {"method": "r²SCAN", "program": "our DFT code", "energy_above_hull_meV_per_atom": 0, "magnetic_order": "none"}, "run_times": {"this_property": ["Our DFT code, r²SCAN single point with Bader charges (12 atoms, 400 k-points): 27 s on 16 vCPUs (Intel Xeon)."]}}